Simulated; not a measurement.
{"material": "amorphous Ta₄₁Hf₃₃Ge₂₆ oxide", "nominal_atomic_percent": {"Ge": 8.11, "Hf": 10.3, "O": 68.8, "Ta": 12.79}, "how_its_cells_were_made": "The learned potential PET-MAD-S 1.6 cooled 6 melts of about 99 atoms (starting temperature 4300 to 4500 K) at 94 to 98 K/ps, with its pressure corrected to DFT's, to 45% of their starting temperature, and then to 300 K in a few ps. VASP, in r²SCAN+rVV10 without spin, then relaxed each glass's atoms and volume at 0 K. Springs kept the hot anions from pairing. So fast a quench leaves more disorder than a real glass has, and the composition may really crystallise or unmix.", "cell": "Number 1 of 6. One cell's values scatter about the glass's.", "atoms_in_the_cell": {"Ge": 8, "Hf": 10, "O": 66, "Ta": 12}, "structure": {"method": "A learned potential's quench, last relaxed in r²SCAN+rVV10 by our DFT code.", "cubic_cell_side_angstrom": 11.05, "positions_angstrom": {"Ge": [[9.64, 2.95, 4.11], [1.52, 0.54, 2.74], [4.27, 4.46, 2.6], [3.73, 2.02, 6.2], [7.16, 10.86, 6.61], [5.72, 5.17, 5.15], [0.32, 0.99, 0.22], [5.6, 1.65, 8.38]], "Hf": [[0.29, 7.85, 2.97], [10.44, 10.08, 5.3], [1.14, 0.78, 8.16], [10.87, 3.76, 9.4], [8.41, 4.23, 6.72], [0.49, 6.26, 0.1], [0.71, 4.04, 2.35], [1.23, 4.04, 5.98], [7.73, 9.29, 3.52], [2.8, 7.4, 5.19]], "O": [[1.09, 10.71, 1.21], [4.05, 6.19, 9.21], [7.32, 5.48, 4.35], [2.68, 5.09, 6.99], [9.38, 1.43, 3.21], [5.19, 7.62, 0.31], [7.27, 5.21, 1.42], [0.67, 6.03, 2.2], [9.49, 6.47, 1.1], [7.57, 7.62, 2.57], [5.1, 3.94, 4.05], [0.19, 4.19, 0.43], [2.59, 6.34, 0.55], [5.48, 10.25, 6.28], [7.76, 10.49, 1.85], [0.58, 6.65, 7.39], [0.67, 0.08, 4.14], [7.03, 2.31, 1.5], [8.51, 2.78, 5.36], [9.86, 6.72, 3.93], [0.87, 2.04, 9.95], [7.15, 8.2, 5.22], [2.65, 2.91, 5.25], [1.31, 5.96, 4.95], [0.91, 1.95, 1.78], [9.25, 3.51, 8.28], [9.67, 8.46, 6.35], [4.83, 8.74, 8.82], [8.8, 6.28, 6.88], [0.84, 2.86, 7.62], [2.5, 7.98, 3.09], [6.4, 4.49, 6.59], [2.61, 4.03, 2.65], [10.0, 5.77, 9.73], [7.63, 7.44, 9.97], [6.41, 5.28, 10.07], [3.08, 9.16, 0.48], [2.93, 7.92, 7.23], [4.52, 6.45, 5.22], [7.04, 1.37, 7.38], [0.68, 8.36, 5.01], [0.29, 10.73, 9.94], [0.35, 3.06, 4.23], [4.79, 0.16, 8.67], [9.52, 4.19, 2.85], [4.88, 1.34, 5.05], [0.42, 8.27, 0.89], [2.82, 0.63, 6.9], [3.36, 9.45, 5.43], [10.92, 0.05, 6.95], [6.32, 7.03, 7.7], [10.29, 4.72, 5.87], [6.06, 2.39, 9.87], [1.35, 7.66, 9.67], [2.35, 10.11, 8.82], [4.54, 6.19, 2.54], [4.5, 2.75, 7.58], [4.89, 3.83, 1.09], [3.2, 0.27, 3.07], [7.69, 9.64, 7.76], [9.64, 1.24, 0.28], [9.8, 9.28, 3.43], [1.36, 5.08, 9.44], [8.28, 10.69, 5.23], [5.72, 9.89, 3.46], [8.42, 3.88, 10.72]], "Ta": [[3.64, 7.47, 1.45], [3.88, 9.78, 7.64], [4.41, 10.67, 4.43], [10.59, 6.73, 5.9], [8.33, 5.94, 2.84], [8.41, 1.12, 1.67], [8.38, 5.86, 10.73], [6.52, 3.65, 0.13], [5.69, 7.14, 9.58], [2.39, 6.3, 8.35], [7.74, 7.93, 6.9], [1.49, 9.29, 10.61]]}}, "density": {"method": "The volume that VASP's r²SCAN+rVV10 gave after the learned potential's quench.", "known_error": "It was 4% from the measured density (root mean square) in 45 oxide glasses and dense films.", "g_per_cm3": 6.88}, "thermal_conductivity": {"method": "Calculated by the harmonic theory of Allen and Feldman, in r²SCAN+rVV10 without spin, by our plane-wave PAW DFT code. That relaxed the cell's atoms again at its volume, to 0.003 eV/Å, and found its force constants by perturbation theory, at 500 eV and Γ. They were interpolated to 4×4×4 wavevectors, with the long-ranged forces of the Born charges. A mode's diffusivity sums its couplings to the others by the heat flux, and we gave that sum's delta function a Gaussian's standard deviation of 1.2 meV, which is four spacings of the lower half of the modes. The modes have Bose–Einstein statistics, and the structure is frozen at every temperature. Anharmonicity, the long free paths of sound waves, any electrons' heat and a film's interfaces are left out.", "known_error": "It usually reads low, and it failed its check on films. For about 55 bulk oxide glasses at room temperature, it gave a median 0.8 of the measured value, and 0.65 to 1.1 for eight in ten. About a quarter of those were measured as diffusivities, which we multiplied by our own heat capacities. For 19 oxide and nitride films the median was 0.8 too, but that range was 0.5 to 1.6, and it predicted the changes between one laboratory's films no better than assuming none. In–Zn and In–Ga–Zn oxides read 0.45 to 0.75, and no oxide of Hf or Zr could be checked. Other temperatures are nearly unchecked, and the cold values can be much lower still, as Si₃N₄'s was at 100 K.", "at_300_k_w_per_m_k": 0.611, "along_x_y_and_z_at_300_k_w_per_m_k": [0.617, 0.566, 0.65], "by_temperature_w_per_m_k": {"100 K": 0.323, "150 K": 0.431, "200 K": 0.51, "250 K": 0.568, "300 K": 0.611, "400 K": 0.668, "500 K": 0.701, "600 K": 0.722}}, "dielectric_response": {"method": "Perturbation theory in r²SCAN+rVV10 by our DFT code, on a shifted 2×2×2 mesh, with the ions' part from the harmonic modes at Γ. One soft mode can dominate that part in a cell.", "known_error": "These weren't themselves checked against measurements. In 356 oxide cells both constants were a median 2% above those of a method in VASP, whose static constant erred by about 25% against measured oxides. That one was 1.6 to 1.8 times too high for five of nine films with much La or Zr, and only 0.4 to 0.6 of the four highest measured constants, those of Nb₂O₅, SrTa₂O₆, LaLuO₃ and a bismuth borate.", "electronic_dielectric_constant": 3.72, "static_dielectric_constant": 14.3, "mean_born_charges_e": {"Ge": 3.68, "Hf": 4.97, "O": -2.23, "Ta": 5.65}}, "run_times": ["r²SCAN+rVV10 relaxation, perturbation theory with a field and Allen–Feldman sums in our DFT code (96 atoms): 673 s on 16 vCPUs (AMD EPYC)."]}